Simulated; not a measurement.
{"title": "A matched pair for the selective deposition of HfO₂: HfCl₄, with no inhibitor, on Cu(111) and on SiOCH", "precursor": "HfCl₄ [hafnium tetrachloride]", "series": ["Selective deposition: each precursor, with no inhibitor, on two surfaces. The first is bare Cu(111), and the second is methylated amorphous SiO₂ (a model of SiOCH), with 2.8 Si–CH₃ and 1.4 OH per nm²", "Selective deposition: HfCl₄ [hafnium tetrachloride], with no inhibitor, on two surfaces. The first is bare Cu(111), and the second is each member in turn"], "method": "Plane-wave PAW DFT, on periodic slabs. Learned potentials quenched any glass and proposed the poses and paths, and r²SCAN+rVV10 refined the lowest, so it gives the structures, bond lengths and charges. The other functionals' energies are single points on those structures, with hybrids only where the slab has a gap. A lower pose or path may exist, and only a few sorts of first reaction were searched.", "known_errors": "Such calculations failed our test of whether they predict a measured selectivity. A kinetic rule, which we fixed beforehand, turned their energies into a call of growth on one surface, on the other, or with no selectivity. It was right for 22 of 50 published cases (44%), where always saying “no selectivity” is right for 25. Of the 25 selective cases it got 6 and had 3 backwards, and it called 9 of the other 25 selective. Where all the functionals agreed it was right for 19 of 38. On 24 further cases it got 11, as does that same guess. This tests the slabs, the energies and that rule together, and says nothing of any one energy's accuracy. The simpler comparisons of rates that are given here weren't tested themselves, and neither they nor the methods' agreement should be read as a forecast of whether or where a film grows. Each surface is one small, ideal patch, which is taken to stay as it is. A rate is that of the most reactive site that was found, however scarce, so a face with few such sites can seem as reactive as one with many. Steps, grain boundaries, dirt, later reactions, the precursor's decomposition in the gas and the growth of nuclei are left out, so a ratio of first steps' rates isn't a film's selectivity. This method's transition states missed our check against measurements: r²SCAN+rVV10 put 18 of 19, mostly of small molecules on silicon and metals, lower against the gas than experiments do, and was off by 0.38 eV on average (76% of their mean size, or 3.7 decades in a rate at 250 °C), and rev-vdW-DF2 by 0.30 eV (59%). A second check judged r²SCAN+rVV10's mean errors by pass marks that we fixed beforehand. Its measurements are mostly of small molecules, and its desorptions mostly of weakly bound ones, near 200 K. The 55 free-energy barriers to desorption from metals were 22% off, mostly too high, which passes, but is no better than guessing one value for all (rev-vdW-DF2 was 30% off, mostly too low, and misses). Without Au and Ag r²SCAN+rVV10's error is 32%, which would miss. The 31 on bare oxides and graphite were 18% off, which passes (rev-vdW-DF2 was 29% off, and misses). The 20 prefactors of desorption were 1.5 decades off, mostly too high, which only just passes, but is no better than guessing one value for all. The 16 free-energy barriers to a first reaction on metals were 26% off, mostly too low, which misses (rev-vdW-DF2 was 26% off, mostly too low, and misses). The 14 free-energy barriers to a layer's decomposition on metals were 51% off, mostly too high, which misses, and is no better than guessing one value for all (rev-vdW-DF2 was 50% off, and misses). The worst was four times too high, in a perfect layer that left its fragments no free site, and 3 more layers gave no value. The 10 chances that a precursor reacts at a collision were 4.2 decades off, too high in 8, which misses, and is no better than guessing one value for all (rev-vdW-DF2 was 4.0 decades off, too high in 8, and misses). About half of those references are our estimates from the dose that saturates a face, whereas the calculation is for its best site. The 12 chances that H₂ or CH₄ reacts at a collision with a metal were 1.6 decades off, too high in 12, which passes (rev-vdW-DF2 was 1.0 decades off, too high in 10, and passes). The 43 full layers' densities were 27% off, which misses. On metals the outcome was right for 42 of 43 molecules that react on heating, and 18 of 27 that leave whole, which misses. Another 5 of its slowest cases hadn't ended. No rate was checked for a precursor of Mo, Ru or Hf, on a native oxide, or for any precursor on a layer. The SiOCH slab may not be in its lowest form. ", "definitions": "Energies are electronic ones, in eV, with no zero-point term. A binding energy, a top and a reaction energy count from the surface and the molecule apart, and are negative where they lie lower. A reaction's top is its highest saddle, or what stands in for one, and its products may lie higher still. Its barrier is that top above the whole molecule's bound state, as it's given. No barrier was searched between that state and the gas or a path's start, so the desorption barrier is taken as the binding's size. A reaction's values are those of the site where its path was followed, and its product may lie lower at another. A table of the fastest reaction's rates takes each method's own fastest at each temperature. A star marks what is bound to the surface, and ·H a molecule or ligand that has taken up a hydrogen.", "rates": {"about": "Rates are by transition-state theory, from each named method's energies on r²SCAN+rVV10's structures, with a value for each temperature. The spread is the range of the methods' logarithms. rev-vdW-DF2 and optB88-vdW are close kin, so their agreement shows little. Gases are ideal, with their translation, rigid rotation, symmetry number and spin. Calculated vibrations are r²SCAN+rVV10's harmonic ones, of the whole molecule and of the surface's light atoms that it engages. A small imaginary one counts as real, and any under 50 cm⁻¹ is raised to that. Every site is taken to cover 0.2 nm², to match the calculated one, to ignore its neighbours and to trap each molecule that strikes it while it's empty. Desorption follows from that by detailed balance. “At once” marks a constant over kT/h, about 10¹³ s⁻¹, where this theory fails and no spread is given. A reaction's rate is how fast an unreacted site is converted for good, if that were its only reaction. A product can fall back until its by-product leaves, or until a further step uses it up, which is assumed to take a second. Only the time that a site spends unreacted is counted, so a rate can exceed that step's. The rate includes the wait for a molecule, so it can't exceed the collisions, and methods that all reach that limit may still differ on the barrier. Tunnelling, other conformers and a weakly bound molecule's free gliding are left out, so the spread isn't the whole error. These are single steps on an ideal face, and not rates of growth.", "celsius": [150, 250, 350], "pressures_Pa": {"precursor": 10}}, "surfaces": {"Cu(111)": {"is": "bare Cu(111)", "work_function_eV": {"r²SCAN+rVV10": 4.93}}, "SiOCH": {"is": "methylated amorphous SiO₂ (a model of SiOCH), with 2.8 Si–CH₃ and 1.4 OH per nm²", "note": "This is one patch of 1.5 nm² of one glass, whose sites differ from each other and from other patches'. It has strained small rings, and hollows about 5 Å deep. Its methyls are all on top, where a real low-k film also has them inside, and often pores.", "slab's_band_edges_from_the_vacuum_eV": {"r²SCAN+rVV10": {"highest_filled": -7.73, "lowest_empty": -1.43}, "HSE06-D3(BJ)": {"highest_filled": -8.57, "lowest_empty": -1.24}}}}, "precursor_on_the_clean_surfaces": {"Cu(111)": {"cell": "0.88 nm², 64 atoms before the gas, 4×4 k-points and 510 eV", "whole_molecule": {"held_by": "4 bonds between its Hf and the face's Cu and 3 bonds between its Cl and the face's Cu", "shortest_distances_Å": {"its Hf to the face's Cu": 2.51, "its Cl to the face's Cu": 2.43}, "its_most_stretched_bond": "Hf–Cl, by 8%", "bader_charge_of_the_bound_molecule_e": -0.3, "binding_energy_eV": {"r²SCAN+rVV10": -1.24, "rev-vdW-DF2": -0.72, "optB88-vdW": -0.78, "spread": "0.52 eV (42%)"}, "vibrations": "calculated", "desorption": {"log10_prefactor_per_second_at_250_C": 16.5, "log10_rate_constant_per_second": {"r²SCAN+rVV10": [3.0, 5.6, 7.4], "rev-vdW-DF2": [9.2, 10.6, 11.6], "optB88-vdW": [8.5, 10.1, 11.1], "spread": [6.2, 5.0, 4.2]}}}, "fastest_reaction_by_r²SCAN+rVV10_at_250_C": {"equation": "HfCl₄ → HfCl₃* + Cl*", "doubts": ["Some of these results are doubtful; see the notes after them."], "sort": "scission of its Hf–Cl bond", "lengths_at_its_top_Å": {"Hf–Cl, parting": 2.95}, "bader_charge_of_the_gas's_atoms_at_its_end_e": -0.21, "barrier_eV": {"r²SCAN+rVV10": 0.13, "rev-vdW-DF2": 0.08, "optB88-vdW": 0.08, "spread": "0.05 eV (38%)"}, "top_eV": {"r²SCAN+rVV10": -1.11, "rev-vdW-DF2": -0.64, "optB88-vdW": -0.7, "spread": "0.47 eV (42%)"}, "reaction_energy_eV": {"r²SCAN+rVV10": -1.19, "rev-vdW-DF2": -0.71, "optB88-vdW": -0.77, "spread": "0.48 eV (40%)"}, "vibrations": "calculated", "log10_prefactor_per_second_at_250_C": 12.8, "notes_on_the_results": {"doubts": ["By r²SCAN+rVV10 at 250 °C its product mostly falls back, so its rate rests on the assumed further step, and would be higher if that is quicker, as when its parts move apart on the metal or one of them desorbs."]}}, "log10_rate_of_the_fastest_reaction_per_site_per_second": {"r²SCAN+rVV10": [0.0, -1.4, -3.1], "rev-vdW-DF2": [-4.6, -6.1, -7.0], "optB88-vdW": [-3.9, -5.5, -6.5], "spread": [4.6, 4.7, 3.9]}}, "SiOCH": {"cell": "1.45 nm², 109 atoms before the gas, 1×1 k-points and 540 eV", "whole_molecule": {"held_by": "2 bonds between its Hf and the face's O and 1 hydrogen bond between its Cl and the face's H", "shortest_distances_Å": {"its Hf to the face's O": 2.38, "its Cl to the face's H": 2.38}, "its_most_stretched_bond": "Hf–Cl, by 6%", "bader_charge_of_the_bound_molecule_e": -0.06, "binding_energy_eV": {"r²SCAN+rVV10": -0.98, "rev-vdW-DF2": -0.8, "optB88-vdW": -1.02, "HSE06-D3(BJ)": -1.08, "ωB97M-V": -1.1, "spread": "0.30 eV (31%)"}, "vibrations": "calculated", "desorption": {"log10_prefactor_per_second_at_250_C": 16.8, "log10_rate_constant_per_second": {"r²SCAN+rVV10": [6.3, 8.3, 9.6], "rev-vdW-DF2": [8.4, 10.0, 11.1], "optB88-vdW": [5.8, 7.9, 9.3], "HSE06-D3(BJ)": [5.1, 7.3, 8.8], "ωB97M-V": [4.9, 7.2, 8.7], "spread": [3.5, 2.8, 2.4]}}}, "fastest_reaction_by_r²SCAN+rVV10_at_250_C": {"equation": "O–H* + HfCl₄ → O–HfCl₃* + HCl", "sort": "exchange of its Cl with the face's O–H", "lengths_at_its_top_Å": {"O–H, parting": 1.35, "H–Cl, forming": 1.45, "Hf–O, forming": 2.02}, "barrier_eV": {"r²SCAN+rVV10": 0.69, "rev-vdW-DF2": 0.59, "optB88-vdW": 0.64, "HSE06-D3(BJ)": 0.69, "ωB97M-V": 0.88, "spread": "0.29 eV (42%)"}, "top_eV": {"r²SCAN+rVV10": -0.29, "rev-vdW-DF2": -0.22, "optB88-vdW": -0.39, "HSE06-D3(BJ)": -0.39, "ωB97M-V": -0.22, "spread": "0.17 eV (59%)"}, "reaction_energy_with_the_by_product_in_the_gas_eV": {"r²SCAN+rVV10": -0.18, "rev-vdW-DF2": -0.17, "optB88-vdW": -0.29, "HSE06-D3(BJ)": -0.32, "ωB97M-V": -0.25, "spread": "0.15 eV (83%)"}, "the_same_with_the_product_settled_to_a_lower_form_which_the_rates_do_not_use_eV": {"r²SCAN+rVV10": -0.28, "rev-vdW-DF2": -0.26, "optB88-vdW": -0.42, "HSE06-D3(BJ)": -0.46, "ωB97M-V": -0.36, "spread": "0.20 eV (71%)"}, "desorption_barrier_of_the_by_product_eV": {"r²SCAN+rVV10": 0.34, "rev-vdW-DF2": 0.27, "optB88-vdW": 0.37, "HSE06-D3(BJ)": 0.33, "ωB97M-V": 0.35, "spread": "0.10 eV (29%)"}, "vibrations": "calculated", "log10_prefactor_per_second_at_250_C": 12.4}, "log10_rate_of_the_fastest_reaction_per_site_per_second": {"r²SCAN+rVV10": [3.4, 2.7, 2.3], "rev-vdW-DF2": [2.7, 2.1, 1.7], "optB88-vdW": [4.0, 3.6, 3.0], "HSE06-D3(BJ)": [4.1, 3.6, 3.1], "ωB97M-V": [2.7, 2.1, 1.7], "spread": [1.4, 1.5, 1.4]}}}, "comparison": {"about": "These are calculated steps on ideal slabs, and no forecast of whether or where a film grows, even where the methods agree. A rule that we built on such steps called 22 of 50 published cases of selective deposition rightly (44%), where always saying “no selectivity” gets 25. What follows comes from the same states as the rates above. The precursor's uptake is how often an empty site gains it for at least a second. Where the bound molecule stays that long, every collision is assumed to count, less any that a calculated saddle before that state turns back. Otherwise it's the collisions times the chance of its likeliest reaction that leaves its central atom there. It has a range where a product can fall back or carry that atom off, or where the whole molecule, if it ignored its neighbours, would fill most sites but leaves within a second, as the further step that uses that state up takes a second or no time. Where r²SCAN+rVV10 has a by-product leave within that second, its calculated exit is the further step, and gives no range.", "log10_of_the_precursor's_uptake_on_Cu(111)_over_that_on_SiOCH": {"r²SCAN+rVV10": ["-2.3 to 0.7", "-4.2 to 1.4", "-5.4 to 1.8"], "rev-vdW-DF2": ["-7.3 to 1.5", "-8.1 to 2.0", "-8.7 to 2.3"], "optB88-vdW": ["-8.0 to 0.1", "-9.0 to 0.5", "-9.5 to 1.0"], "spread": [5.7, 4.8, 4.1]}, "at_250_C": "By r²SCAN+rVV10, on Cu(111) the precursor is taken up by reacting (HfCl₄ → HfCl₃* + Cl*), at about 10^-1 s⁻¹, or at about 10^4 s⁻¹ if that product, which can fall back, is used up at once. On SiOCH the precursor is taken up by reacting (O–H* + HfCl₄ → O–HfCl₃* + HCl), at about 10^3 s⁻¹. Its calculated uptake is left undecided between the two by all 3 methods."}, "run_times": {"about": "Measured hours of all the calculations that this pair draws on, most of which other records share. A card is a GPU.", "programs": ["dft", "dft", "PET-MAD-S 1.6.0", "simple-dftd3 1.7"], "r²SCAN+rVV10": {"core_hours": 73.97}, "rev-vdW-DF2": {"core_hours": 10.17}, "optB88-vdW": {"core_hours": 9.85}, "HSE06-D3(BJ)": {"core_hours": 0.09, "card_hours": 0.03}, "ωB97M-V": {"core_hours": 0.2, "card_hours": 0.06}, "searches, and other runs": {"core_hours": 33.68, "card_hours": 0.02}}}